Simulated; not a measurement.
{"series": "GaN with n Li on cation sites and 2n Si on cation sites, in a cell of 48 formula units, stress-free", "what_changes": "the number n", "about": "These values are gathered from the members' own records, and the series may have further members that aren't given here. A pair of members is compared in the methods that have both. The methods disagree on it if two put it in opposite orders, each by more than any stated margin, and it's otherwise too close to tell if one is within that margin. Signs are counted likewise. A percentage is null where the mean size is within the margin. Agreement between methods doesn't show that they're right.", "quantities": [{"quantity": "the rock salt phase's energy over the wurtzite phase's, in meV per formula unit"}, {"quantity": "the wurtzite phase's gap, in eV", "methods_and_checks": ["DFT, from structures that the learned potential PET-MAD proposed. Each semilocal functional has its own relaxations, and any other method is a single point on those of r²SCAN+rVV10. The gap counts a defect's level. The nearest checks against measurements follow. The HSE06 gap, against AlScN, AlBN, AlYN and ZnMgO films: 12% off on 13 values (mark 10%); the changes are 39% off; 7 of 8 go the right way. This missed our marks."], "agreement": {"margin": 0.03, "all methods": {"on_each_pair's_order": {"agree": 9, "disagree": 0, "too_close_to_tell": 1}}, "r²SCAN against r²SCAN+rVV10": {"on_each_pair's_order": {"agree": 9, "disagree": 0, "too_close_to_tell": 1}, "mean_difference": -0.008, "mean_absolute_difference_as_percent_of_the_mean_size": 0.4}, "PBEsol against r²SCAN+rVV10": {"on_each_pair's_order": {"agree": 9, "disagree": 0, "too_close_to_tell": 1}, "mean_difference": -0.472, "mean_absolute_difference_as_percent_of_the_mean_size": 24.5}, "LDA against r²SCAN+rVV10": {"on_each_pair's_order": {"agree": 9, "disagree": 0, "too_close_to_tell": 1}, "mean_difference": -0.244, "mean_absolute_difference_as_percent_of_the_mean_size": 12.7}, "HSE06 against r²SCAN+rVV10": {"on_each_pair's_order": {"agree": 9, "disagree": 0, "too_close_to_tell": 1}, "mean_difference": 0.906, "mean_absolute_difference_as_percent_of_the_mean_size": 47.0}}}, {"quantity": "the barrier to uniform reversal by the layered hexagonal structure, in meV per formula unit"}, {"quantity": "the barrier on the lowest free path found, in meV per formula unit"}, {"quantity": "the polarisation that reverses by the layered hexagonal structure, in μC/cm²", "methods_and_checks": ["DFT, from structures that the learned potential PET-MAD proposed. Each semilocal functional has its own relaxations, and any other method is a single point on those of r²SCAN+rVV10. The nearest checks against measurements follow, for r²SCAN+rVV10. The polarisation, against the remanent one of AlScN, AlBN, AlYN, AlGdN, GaScN and ZnMgO films: 7% off on 15 values (mark 10%); the changes are 37% off; 6 of 6 go the right way. This met our marks."], "agreement": {"margin": 0.3, "all methods": {"on_each_pair's_order": {"agree": 10, "disagree": 0}}, "r²SCAN against r²SCAN+rVV10": {"on_each_pair's_order": {"agree": 10, "disagree": 0}, "mean_difference": -0.7, "mean_absolute_difference_as_percent_of_the_mean_size": 0.5}, "PBEsol against r²SCAN+rVV10": {"on_each_pair's_order": {"agree": 10, "disagree": 0}, "mean_difference": -0.5, "mean_absolute_difference_as_percent_of_the_mean_size": 0.4}, "LDA against r²SCAN+rVV10": {"on_each_pair's_order": {"agree": 10, "disagree": 0}, "mean_difference": 2.28, "mean_absolute_difference_as_percent_of_the_mean_size": 1.7}}}]}